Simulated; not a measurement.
{"formula": "Ac2FeIrO8", "space_group": "P-1", "property": "magnetic ground state among collinear orders", "method": {"name": "r²SCAN+U (U = 2.5 eV on Fe)", "program": "dft", "known_error": "On oxides and halides with a U in our tests, it told rightly whether a magnet has a net moment or is an antiferromagnet in 158 of 184, missed measured ordered moments by 0.3 μB on average, and gave an order to 10 of 11 that really have none."}, "notes": ["The moments are spins alone, and a site's is that within a sphere whose radius is about 0.4 of its atom's shortest bond. That holds only a third to three quarters of a 4d or 5d ion's spin.", "A label such as O1 counts that element's sites, in the structure's order.", "The values with spin–orbit coupling rest on a further run, with no atom moved and the spins started along c. All the others leave it out.", "The magnetic orders were compared without spin–orbit coupling, which is strong on Ir, and can change which is lowest."], "caution": "Some of these results are doubtful; see the notes after them.", "structure": {"cell": {"a": 4.338, "b": 5.538, "c": 6.912, "alpha": 93.1, "beta": 89.93, "gamma": 94.95}, "sites": [["Fe", "1a", 0, 0, 0], ["Ac", "2i", 0.2858, 0.5196, 0.7399], ["Ir", "1b", 0, 0, 0.5], ["O", "2i", 0.1817, 0.3017, 0.0461], ["O", "2i", 0.2243, 0.7656, 0.362], ["O", "2i", 0.2084, 0.982, 0.7589], ["O", "2i", 0.2663, 0.272, 0.432]], "relaxed_in": "r²SCAN+U (U = 2.5 eV on Fe)", "starting_structure": "a calculated one from the Alexandria database"}, "values": {"magnetic_order": "antiferromagnetic", "kind_of_order_is_decided_in_this_method": true, "net_moment_μB_per_formula_unit": 0.0, "site_moments_μB": {"Fe": [3.18, -3.18], "Ir": [0.92, -0.92], "O1": [0.13, -0.13], "O2": [0.33, -0.33], "O3": [0.04, -0.04], "O4": [0.21, -0.21]}, "with_spin_orbit": {"sizes_of_spin_moments_μB": {"Fe": 3.17, "Ir": 0.84, "O": {"from": 0.03, "to": 0.31}}}, "without_it_on_the_same_k_points": {"sizes_of_spin_moments_μB": {"Fe": 3.18, "Ir": 0.92, "O": {"from": 0.04, "to": 0.33}}}, "list_of_orders": [{"order": "the ground state's order (spins opposed in none of the Fe–Ir pairs at 3.45 Å, all of the Fe–Fe pairs at 4.33 Å and all at 5.55 Å)", "energy_meV_per_magnetic_atom": -20}, {"order": "spins opposed in none of the Fe–Ir pairs at 3.45 Å, all of the Fe–Fe pairs at 4.33 Å and none at 5.55 Å", "energy_meV_per_magnetic_atom": -13.4}, {"order": "spins opposed in none of the Fe–Ir pairs at 3.45 Å, none of the Fe–Fe pairs at 4.33 Å and all at 5.55 Å", "energy_meV_per_magnetic_atom": -10.7}, {"order": "parallel spins", "energy_meV_per_magnetic_atom": 0}, {"order": "spins opposed in all of the Fe–Ir pairs at 3.45 Å, all of the Fe–Fe pairs at 4.33 Å and all at 5.55 Å", "energy_meV_per_magnetic_atom": 18.3}, {"order": "Fe opposed to Ir (spins opposed in all of the Fe–Ir pairs at 3.45 Å, none of the Fe–Fe pairs at 4.33 Å and none at 5.55 Å)", "energy_meV_per_magnetic_atom": 27}]}, "ground_state": {"method": "r²SCAN+U", "program": "dft", "energy_above_hull_meV_per_atom": 173}, "notes_on_the_results": {"notes": ["By their coarse meshes of k-points, the list's energies can be several meV off.", "Started from a learned potential's guess instead, DFT relaxes the crystal into another form, with space group P-1 and 14.00 Å³ per atom, which is 31 meV per atom lower, and which the energy above the hull doesn't count. That form is antiferromagnetic, with moments of up to 2.59 μB within atomic spheres.", "Spins are parallel out to 3.46 Å, and opposed in all of the Fe–Fe pairs at 4.34 Å and in all of the Ir–Ir pairs at 4.34 Å. The spins form alternating (1 −1 0) layers, 3.6 Å apart.", "This is the lowest state found from 13 collinear starts. The list's distances and energies, per Fe or Ir atom, are from rougher runs with fewer k-points, on the structure relaxed from parallel spins. With the two compared states relaxed and with the full k-points, this state lies 22 meV per Fe or Ir atom below parallel spins. The list leaves out further states, from −7.9 up.", "The electrons with a U may settle in several states, and this is the lowest that a search found in this cell.", "The crystal has moments on Ir, which has no U, and in our tests on such compounds so narrow a gap in r²SCAN+U was typically a seventh of HSE06's."]}}